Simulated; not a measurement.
{"formula": "NaCa2GaCl6", "space_group": "R3", "property": "band gap", "method": {"name": "HSE06, without phonons or spin–orbit coupling, but for the values that name the coupling", "program": "dft"}, "notes": ["Coordinates of k are in the reciprocal axes of the conventional cell."], "structure": {"cell": {"a": 7.111, "c": 18.485}, "sites": [["Na", "3a", 0, 0, 0], ["Ca", "3a", 0, 0, 0.2034], ["Ca", "3a", 0, 0, 0.6977], ["Ga", "3a", 0, 0, 0.4891], ["Cl", "9b", 0.0347, 0.3496, 0.2745], ["Cl", "9b", 0.0665, 0.7142, 0.7736]], "relaxed_in": "r²SCAN+rVV10", "starting_structure": "a calculated one from the Alexandria database"}, "values": {"band_gap_eV": 4.87, "gap_type": "direct", "valence_top_at": "zone-boundary point k = (0, 0, 1.5)", "conduction_bottom_at": "zone-boundary point k = (0, 0, 1.5)", "least_direct_gap_eV": 4.87, "band_gap_with_spin_orbit_eV": 4.86}, "ground_state": {"method": "r²SCAN+rVV10", "program": "dft", "energy_above_hull_meV_per_atom": 76, "band_gap_eV": 4.19, "magnetic_order": "none"}, "notes_on_the_results": {"notes": ["The gap with spin–orbit coupling is HSE06's, less the 0.01 eV that the coupling takes from the gap in r²SCAN on this structure."], "on_the_method": {"known_error": "In our tests on ten ionic halides to which it gave 4 to 6 eV, HSE06 was 1.1 to 2.6 eV narrower than the measured band gap."}}, "run_times": {"this_property": ["HSE06 single point with band energies (10 atoms, 25 k-points, bands at 3 k-points): 26 s on 16 vCPUs (Intel Xeon).", "r²SCAN single point, 2 runs (10 atoms): 8 s (50 k-points) and 18 s (162 k-points) on 4 vCPUs (Intel Xeon).", "r²SCAN single point with band energies, 2 runs (10 atoms, 50 k-points): 9 s (bands at 3 k-points) and 27 s (bands at 40 k-points) on 4 vCPUs (Intel Xeon).", "r²SCAN+SOC single point with band energies (10 atoms, 50 k-points, with a search for the band edges over many further k-points): 48 s on 16 vCPUs (Intel Xeon).", "Together these used 24 vCPU-minutes.", "Of these, the runs added for a study of the band edges with spin–orbit coupling (methods run: r²SCAN, r²SCAN+SOC) used 17 vCPU-minutes.", "A calculation may also rest on runs that weren't added for it."]}}